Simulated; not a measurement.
{"formula": "Sr2Ru2Rh3B4", "space_group": "Fmmm", "property": "orbital make-up of the electronic states", "method": {"name": "r²SCAN, with Löwdin's projections of the states", "program": "our DFT code", "known_error": "In our tests on 61 crystals, our DFT code and VASP agreed within 0.05 eV on a centre and 1 point on a share nine times in ten, but another choice of orbitals often changes a share by 10 to 60% of itself, and typically moves a centre by 0.1 eV, or by 0.3 for an early metal's d and 0.7 for a metal's p."}, "notes": ["Our DFT code projects the states on free atoms' orbitals, made orthogonal by Löwdin's method, and our own script averages over energy, so counts and shares are approximate.", "A shell's centre is the mean energy of the middle 80% of its filled states, over all its element's atoms, and its marks are the means around their 10% and 90% points. Its count includes its share of the bonds, so a formally empty shell has one too.", "Energies are from the Fermi level, and states are counted down to −12 eV, or −17 for B 2p. A shell may have gaps between its marks, so its centre is a mean and needn't be a level. Weight in a distant band can pull a mark far out, and the centre too.", "Densities of states are of both spins, and are converged to about 5%, except beside narrow peaks and in dips. Those at the Fermi level are averaged over about 0.1 eV, so beside a steep edge they take in its tail.", "The rest of the states lies in shells that aren't named, such as most elements' outer s, or in no orbital, as between the atoms. Most metals' empty p shells aren't projected on, so their neighbours' counts and shares take in part of that weight.", "The empty d shell of Sr is projected on for the shares, and not for the counts.", "The d shell of Sr is wide enough to take in part of the neighbours' states, so its weight at the Fermi level can be too high."], "structure": {"cell": {"a": 5.6, "b": 9.998, "c": 11.316}, "sites": [["Sr", "8i", 0, 0, 0.3571], ["Ru", "8f", 0.25, 0.25, 0.25], ["Rh", "4a", 0, 0, 0], ["Rh", "8e", 0.25, 0.25, 0], ["B", "16m", 0, 0.1712, 0.1308]], "relaxed_in": "r²SCAN", "starting_structure": "a calculated one, made by putting other elements into a structure from the Materials Project or the Crystallography Open Database and relaxing it with the learned potential PET-OMat"}, "values": {"filled_shells": {"Ru 4d": {"electrons_per_atom": 7.4, "centre_eV": -2.69, "lower_mark_eV": -5.7, "upper_mark_eV": -0.8}, "Rh 4d": {"electrons_per_atom": 8.3, "centre_eV": -2.64, "lower_mark_eV": -5.4, "upper_mark_eV": -0.9}, "B 2p": {"electrons_per_atom": 2.4, "centre_eV": -3.54, "lower_mark_eV": -5.5, "upper_mark_eV": -1.2}}, "states_at_the_fermi_level_per_eV_per_atom": 0.44, "mean_states_per_eV_per_atom_in_ranges_from_the_fermi_level": {"−1.5 to 0 eV": 0.83, "−0.3 to 0 eV": 0.42, "0 to 0.3 eV": 0.38, "0 to 1.5 eV": 0.25}, "shares_at_the_fermi_level_percent": {"Rh 4d": 28, "Ru 4d": 27, "B 2p": 25, "Sr 4d": 10, "the rest": 10}, "states_at_the_fermi_level_per_eV_per_atom_of_its_element": {"Sr 4d": 0.24, "Ru 4d": 0.65, "Rh 4d": 0.45, "B 2p": 0.3}}, "ground_state": {"method": "r²SCAN", "program": "our DFT code", "energy_above_hull_meV_per_atom": 16, "magnetic_order": "none"}, "notes_on_the_results": {"notes": ["Within 1.5 eV of the Fermi level the density of states, per eV and atom and averaged over about 0.1 eV, is highest (1.77) at −1.30 eV. It stays above half of that from −1.83 to −1.07 eV, which reaches beyond those 1.5 eV. Within 1.5 eV of the Fermi level it is lowest (0.078) at +0.90 eV."]}, "run_times": {"this_property": ["Our DFT code, r²SCAN single point with density of states, 2 runs (11 atoms, 8×8×8 k-mesh, 15×15×15 k-mesh for the density of states): 36 to 46 s each on 16 vCPUs (AMD EPYC).", "Of these, the runs added for the analysis of the shells (methods run: r²SCAN) used 9.6 vCPU-minutes.", "Of these, the runs added for the analysis of the Fermi level (methods run: r²SCAN) used 12 vCPU-minutes.", "A calculation may also rest on runs that weren't added for it."]}}